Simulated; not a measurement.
{"formula": "Mn3Cr2V(PO4)6", "space_group": "P1", "property": "relaxed structure and formation energy", "method": {"name": "r²SCAN+U (U = 1.7 eV on Mn, 1 eV on Cr and 1 eV on V)", "program": "dft", "known_error": "On oxides and halides with a U in our tests, it missed measured formation enthalpies by 0.03 eV per atom and volumes by 1% on average. Its competing phases and elements may have used any of our builds. Put on one zero, their energies agreed within 0.13 meV per atom in nine of ten, but about one magnetic run in fifty ended in another state."}, "notes": ["A learned potential took the relaxation's first steps, and DFT finished it. No distortion of lower symmetry was looked for, except any that an order of spins or orbitals brings, so the crystal may be unstable against one.", "The hull is built from a list of measured and predicted phases of these elements, in the same method. Most of those were relaxed by a learned potential and then loosely by DFT, which in a few left the potential's cell as it was.", "The energies of the metals with a U, and of O₂, F₂ and Cl₂, each have a shift that is fitted to measured formation enthalpies.", "A label such as Mn1 counts that element's sites, in the structure's order.", "The formation energy is relative to Mn's fitted energy, Cr's fitted energy, V's fitted energy, black P (measured enthalpies usually start from red P or else from white P, which lies higher) and O₂'s fitted energy.", "In our tests on oxides, the gap in r²SCAN with a U missed measured ones by 0.5 eV on average, and was about as often too wide as too narrow.", "r²SCAN+U can choose the wrong magnetic order, or give one to a crystal that really has none.", "With a U, an order of the d orbitals can distort a crystal far more than it really does."], "caution": "Some of these results are doubtful; see the notes after them.", "structure": {"cell": {"a": 8.24, "b": 8.243, "c": 8.383, "alpha": 62.2, "beta": 62.35, "gamma": 62.45}, "sites": [["Mn", "1a", 0, 0, 0], ["Mn", "1a", 0.2049, 0.206, 0.2073], ["Mn", "1a", 0.4904, 0.5073, 0.498], ["Cr", "1a", 0.3525, 0.3552, 0.3562], ["Cr", "1a", 0.847, 0.8585, 0.8536], ["V", "1a", 0.7042, 0.7056, 0.7131], ["P", "1a", 0.1025, 0.8052, 0.4166], ["P", "1a", 0.2982, 0.6095, 0.9088], ["P", "1a", 0.4051, 0.1102, 0.8018], ["P", "1a", 0.6066, 0.9024, 0.307], ["P", "1a", 0.8001, 0.4037, 0.104], ["P", "1a", 0.8927, 0.3111, 0.6028], ["O", "1a", 0.0355, 0.8496, 0.2586], ["O", "1a", 0.0941, 0.3105, 0.4586], ["O", "1a", 0.0957, 0.772, 0.924], ["O", "1a", 0.1703, 0.9516, 0.4024], ["O", "1a", 0.2434, 0.0411, 0.8451], ["O", "1a", 0.2605, 0.5987, 0.4285], ["O", "1a", 0.2965, 0.4637, 0.1079], ["O", "1a", 0.3281, 0.5397, 0.7591], ["O", "1a", 0.3845, 0.1752, 0.9503], ["O", "1a", 0.4213, 0.2627, 0.5977], ["O", "1a", 0.4567, 0.1033, 0.306], ["O", "1a", 0.4602, 0.6934, 0.8462], ["O", "1a", 0.533, 0.75, 0.3363], ["O", "1a", 0.5949, 0.415, 0.2486], ["O", "1a", 0.6091, 0.9477, 0.7787], ["O", "1a", 0.688, 0.8381, 0.4661], ["O", "1a", 0.7352, 0.3664, 0.5243], ["O", "1a", 0.7606, 0.9229, 0.1034], ["O", "1a", 0.7773, 0.6099, 0.9454], ["O", "1a", 0.8363, 0.4621, 0.6947], ["O", "1a", 0.8565, 0.2433, 0.0283], ["O", "1a", 0.9022, 0.1067, 0.7501], ["O", "1a", 0.9417, 0.7767, 0.6194], ["O", "1a", 0.9457, 0.3824, 0.1758]], "relaxed_in": "r²SCAN+U (U = 1.7 eV on Mn, 1 eV on Cr and 1 eV on V)", "before_relaxation": {"source": "a calculated one from the Materials Project", "space_group": "R3", "cell": {"a": 8.686, "c": 20.529}, "sites": [["Mn", "3a", 0, 0, 0], ["Mn", "3a", 0, 0, 0.2097], ["Mn", "3a", 0, 0, 0.4996], ["Cr", "3a", 0, 0, 0.3556], ["Cr", "3a", 0, 0, 0.8545], ["V", "3a", 0, 0, 0.7094], ["P", "9b", 0.0007, 0.7016, 0.104], ["P", "9b", 0.0366, 0.3692, 0.2712], ["O", "9b", 0.0036, 0.7928, 0.167], ["O", "9b", 0.005, 0.8341, 0.7788], ["O", "9b", 0.017, 0.1841, 0.286], ["O", "9b", 0.0186, 0.1999, 0.6649], ["O", "9b", 0.1341, 0.4564, 0.2091], ["O", "9b", 0.1366, 0.6775, 0.7096], ["O", "9b", 0.1629, 0.6719, 0.0927], ["O", "9b", 0.1651, 0.489, 0.5946]]}}, "values": {"formation_energy_eV_per_atom": -2.341, "energy_above_hull_meV_per_atom": 90, "band_gap_eV": 0.23, "gap_is_direct": false, "least_direct_gap_eV": 0.51, "density_g_per_cm3": 3.49, "volume_Å3_per_atom": 11.77, "magnetic_order": "ferrimagnetic", "kind_of_order_is_decided_in_this_method": false, "net_moment_μB_per_formula_unit": 4.0, "dimensions_of_bonding": 3, "is_polar": true, "nearest_neighbours_Å": {"P–O": 1.49, "V–O": 1.82, "Mn–O": 1.86, "Cr–O": 1.97}, "neighbours": {"Mn1 and Mn3": "6 O at 1.86 to 2.24 Å [MnO₆ octahedron, uneven bonds, angles 74 to 105°]", "Mn2": "6 O at 2.01 to 2.28 Å [MnO₆ octahedron, uneven bonds, angles 71 to 111°]", "Cr1": "6 O at 1.97 to 2.07 Å [CrO₆ octahedron, angles 74 to 103°]", "Cr2": "6 O at 2.00 to 2.12 Å", "V": "6 O at 1.82 to 2.02 Å [VO₆ octahedron, uneven bonds, angles 75 to 102°]", "P1, P2, P3, P4, P5 and P6": "4 O at 1.49 to 1.59 Å", "O1, O4, O5, O8, O9, O13, O17, O21 and O24": "1 P at 1.49 to 1.52 Å and 1 Mn at 1.86 to 2.04 Å (P–O–Mn 135 to 154°)", "O2, O7, O11, O14 and O22": "1 P at 1.53 to 1.55 Å, 1 Cr at 1.97 to 2.03 Å and 1 Mn at 2.21 to 2.28 Å", "O3, O6, O10 and O18": "1 P at 1.57 to 1.59 Å, 1 Mn at 1.95 to 2.03 Å and 1 Cr at 2.06 to 2.12 Å", "O12, O16 and O20": "1 P at 1.53 to 1.55 Å and 1 V at 1.82 to 1.87 Å (P–O–V 150 to 155°)", "O15, O19 and O23": "1 P at 1.59 Å, 1 V at 2.00 to 2.02 Å and 1 Cr at 2.04 to 2.08 Å"}, "shortest_distances_of_other_pairs_Å": {"Mn–Cr": 2.87, "Cr–V": 2.9}, "lowest_mixture_of_other_formulas": [{"formula": "CrPO4", "space_group": "Imma", "share_of_atoms": 0.333, "formation_energy_eV_per_atom": -2.47, "structure_is_from": "the Materials Project"}, {"formula": "Mn2P2O7", "space_group": "C2/m", "share_of_atoms": 0.306, "formation_energy_eV_per_atom": -2.459}, {"formula": "VO(PO4)", "space_group": "P4/n", "share_of_atoms": 0.194, "formation_energy_eV_per_atom": -2.397, "structure_is_from": "the Materials Project"}, {"formula": "MnPO4", "space_group": "P2_1/c", "share_of_atoms": 0.167, "formation_energy_eV_per_atom": -2.34, "structure_is_by_analogy": true}], "energy_above_that_mixture_meV_per_atom": 90}, "notes_on_the_results": {"notes": ["The crystal's relaxation began in space group R3 with 36 atoms in the primitive cell, and didn't keep that symmetry.", "Through its 6 O, each Mn shares a face with 1 Cr, and corners with 6 P. Through its 6 O, Cr1 shares faces with 2 Mn, and corners with 6 P. Through its 6 O, Cr2 shares faces with 1 Mn and 1 V, and corners with 6 P. Through its 6 O, V shares a face with 1 Cr, and corners with 6 P. Through its 4 O, each P shares corners with 3 Mn, 2 Cr and 1 V.", "No other structure of this formula was found to lie lower.", "The magnetic order is undecided, since the lowest states are too close to rank with confidence.", "The gap depends on the order: in r²SCAN+U and on the same k-points, another state, with opposed spins and no net moment, has a gap that is 0.14 eV wider.", "Occupations of the d shells' natural orbitals, out of 1 for each spin, with U = 1 eV on Cr and 1.7 eV on Mn and 1 eV on V: Mn1, majority 0.99 × 3, 0.98, 0.40 and minority 0.22, 0.14, 0.09, 0.07, 0.06; Mn2, majority 1.00, 0.99 × 2, 0.97 × 2 and minority 0.09, 0.08, 0.03 × 3; Mn3, majority 0.99 × 3, 0.98, 0.41 and minority 0.22, 0.14, 0.09, 0.07, 0.06; Cr1, majority 0.98, 0.97 × 2, 0.28, 0.27 and minority 0.21, 0.20, 0.08 × 2, 0.07. Other sites are left out.", "The electrons with a U may settle in several states, and this is the lowest that a search found in this cell. The orbitals with a U have less symmetry than the starting structure, and the atoms were free to follow.", "The band gap runs from the top of the valence bands at the zone-boundary point k = (0.5, 0, 0.5) in the majority spin to the bottom of the conduction bands at the zone-boundary point k = (0.5, 0.5, 0) in the other. The least direct gap within one spin lies at the zone-boundary point k = (0.5, 0, 0.5). Here k is in the reciprocal axes of the conventional cell."]}, "run_times": {"relaxation_and_ground_state": ["The learned potential PET-OMat, first guess at the structure, which DFT may not use (36 atoms): 10 s on 4 vCPUs (AMD EPYC).", "r²SCAN+U single point, 102 runs (spin-polarised): from 17 s (36 atoms, 3×3×3 k-mesh) to 4.3 min (72 atoms, 60 k-points) on 16 vCPUs (AMD EPYC), summing to 98 min.", "r²SCAN+U search for the lowest filling of the orbitals, 3 runs (36 atoms, spin-polarised, light settings): from 55 s (8 k-points) to 8.6 min (9 k-points) on 4 vCPUs (AMD EPYC), summing to 14 min.", "r²SCAN+U single point, 3 runs (36 atoms, 3×3×3 k-mesh, spin-polarised): 34 to 78 s each on 16 vCPUs (AMD EPYC), summing to 3.0 min.", "r²SCAN+U relaxation, 10 runs (spin-polarised): from 2.3 min (36 atoms, 120 k-points, 2 steps) to 11 min (36 atoms, 98 k-points, 29 steps) on 16 vCPUs (AMD EPYC), summing to 46 min.", "r²SCAN+U single point with band energies, 3 runs (36 atoms, 120 k-points, spin-polarised): from 2.0 min (bands at 30 k-points) to 6.0 min (bands at 231 k-points) on 16 vCPUs (AMD EPYC), summing to 10 min.", "Together these used 43 vCPU-hours."]}}